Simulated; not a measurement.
{"fragment": "CH2N", "formula": "CH2N", "face": "Mo(321)", "about": "Part of a network of reactions for the thermal atomic layer deposition of Mo on itself. The slab was cut from the crystal at rev-vdW-DF2's lattice (a = 3.149 Å), and is 8.2 Å thick, with its lowest 45% of atoms held. It has narrow (110) terraces, between close-packed steps. In rev-vdW-DF2's tests of this slab with Cl, CO and an adatom, a finer k-mesh than the energies' moved an energy of adsorption by up to 0.02 eV (0.9%), a wider cell (where the site was the same) by 0.010 eV (0.5%), and more held layers by 0.007 eV (0.4%), where the percentages are of those energies' mean size.", "method": "Plane-wave PAW DFT. rev-vdW-DF2 made the structures and vibrations, from starts that learned potentials proposed, and r²SCAN+rVV10, optB88-vdW and RPBE are single points on those structures. optB88-vdW is close kin to rev-vdW-DF2, so their agreement shows little, and RPBE has no dispersion, so it binds large fragments too weakly. A star marks what is adsorbed. Each fragment is alone in its cell on a clean face, where a film that grows is crowded and rough. Energies are electronic, with no zero-point energy unless they say so. The slab is Mo66, with its lowest 30 atoms held, in a cell of 1.11 nm² by 22.5 Å, with a dipole correction. Its k-mesh is 2×2 shifted for structures and 3×3 for energies, which are extrapolated from a Gaussian smearing of 0.2 eV. Each energy had a search for lower electronic states. rev-vdW-DF2's also tested for a magnet, and the other methods have spin only where it found one. Free molecules and solids were relaxed in rev-vdW-DF2 too, in cells and meshes of their own, and each method has one cutoff for them and the slab. Atoms count as bonded within 1.22 times the sum of their covalent radii plus 0.1 Å, and hollows of different stacking aren't told apart. Wavenumbers are with the slab held still, so by the reduced mass the stretch of a bond to one of its atoms is too low, by up to about half where that atom is much the lighter.", "search": "The learned potential PET-MAD relaxed 40 starts, which were made by docking it at random sites. It then tried 16 changes to the lowest. Another learned potential relaxed 96 more starts. DFT relaxed 2 of the proposed structures.", "known_errors": ["Against 9 binding energies of H, O and small molecules on Ru, Rh and Ir, derived from measurements, the mean absolute error was 0.33 eV (29% of the mean size) in rev-vdW-DF2, 0.49 (43%) in r²SCAN+rVV10, 0.33 (29%) in optB88-vdW and 0.29 (25%) in RPBE. In rev-vdW-DF2, all of them were too strong. RPBE's error is mostly that of NH₃ and two alkanes, which it binds too weakly or not at all. In rev-vdW-DF2, 7 differences between them of over 0.2 eV (0.61 on average) were 25% off, and 100% had the right sign. So rev-vdW-DF2 missed our pass mark (0.2 eV and 25%, with differences under 50% off and 85% right in sign). Trends between faces are barely tested. No measured case had a halogen, a precursor or a large ligand, or was on Mo or a compound.", "A random 75 early fragments were searched again, about three times as hard and from another seed. In rev-vdW-DF2 that found a state over 0.1 eV lower (3% of a mean formation energy) in 6 of them, by at most 0.8 eV. The larger ones among them had had about 50 to 65 starts on PET-MAD, where later ones have 112."], "formation_energy_eV": {"reaction": "CH4(g) + NH3(g) → CH2N* + 2.5 H2(g)", "rev-vdW-DF2": -0.36, "r²SCAN+rVV10": -0.32, "optB88-vdW": -0.31, "RPBE": 0.61, "range": "0.97 eV, 242% of their mean size (0.05 eV without RPBE)", "signs": "differ, but only by RPBE's"}, "in_rev-vdW-DF2": {"bonded": "C to 3 Mo; N to 3 Mo", "bonds_to_the_slab_Å": {"C1–Mo(s)": [2.32, 2.49, 2.56], "N4–Mo(s)": [2.08, 2.09, 2.14]}, "own_bonds_Å": {"C1–H2": 1.13, "C1–H3": 1.12, "C1–N4": 1.43}, "bader_charge_e": -1.22, "bader_charges_e": {"C1": -0.03, "H2": -0.01, "H3": 0.03, "N4": -1.2}, "work_function_eV": {"clean": 4.45, "with_it": 4.36}, "d_band_centre_of_the_bonded_atoms_when_clean_eV": -0.19, "largest_move_of_a_slab_atom_Å": 0.18, "wavenumbers_cm-1": "254 302 402 448 453 597 901 1082 1135 1288 2611 2758", "poses_and_their_eV_above_it_on_the_structures_mesh": [["C to 3 Mo; N to 3 Mo", 0.0], ["C to 1 Mo; N to 3 Mo", 0.4]], "structure_Å": "C1 0.00 0.00 0.72; H2 0.98 -0.35 1.16; H3 -0.36 0.88 1.31; N4 -0.96 -1.05 0.61; Mo(s) -0.78 -0.42 -1.42; Mo(s) 2.12 0.09 -0.71; Mo(s) 0.15 2.03 -0.71; Mo(s) -2.97 -1.14 0.07; Mo(s) -0.74 -3.03 0.00"}, "run_times": ["a search for a fragment's poses with the learned potential PET-MAD (70 atoms): 124 s on 16 vCPUs (AMD EPYC).", "relaxations with a learned potential, and not DFT (70 atoms): 15 s on one shared H100.", "rev-vdW-DF2 relaxation of a slab, 3 runs (66 to 70 atoms): 29 to 229 s each on 16 vCPUs (AMD EPYC, Intel Xeon).", "rev-vdW-DF2 single point on a slab, with a search for lower electronic states, 3 runs (66 to 70 atoms): 15 to 427 s each on 16 vCPUs (AMD EPYC, Intel Xeon).", "r²SCAN+rVV10 single point on a slab, with a search for lower electronic states, 2 runs (66 to 70 atoms): 109 to 653 s each on 16 vCPUs (AMD EPYC, Intel Xeon).", "optB88-vdW single point on a slab, with a search for lower electronic states, 2 runs (66 to 70 atoms): 31 to 57 s each on 16 vCPUs (AMD EPYC).", "RPBE single point on a slab, with a search for lower electronic states, 2 runs (66 to 70 atoms): 29 to 34 s each on 16 vCPUs (AMD EPYC).", "rev-vdW-DF2 force constants of an adsorbate by finite differences in the DFT code (70 atoms): 540 s on 16 vCPUs (Intel Xeon)."]}